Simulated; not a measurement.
{"material": "amorphous SiO₂/largely crystalline HfO₂ with an oxide layer of 75% Dy and 25% Gd", "family": "dipole layers between amorphous silica and largely crystalline hafnia", "design": {"dopant": "Gd", "codopant": "Dy", "share": 75}, "added_cations_1e14_per_cm2": {"Dy": 5.44, "Gd": 1.81}, "method": "Learned potentials made this structure. NEP89 quenched the two films, and PET-MAD relaxed them, and then, with every mass set to 25 u, melted the middle of the stack at 5000 K, held it at 3200 K for 4.5 ps, cooled it to 1400 K in 9 ps and then to 100 K, and relaxed it. r²SCAN in VASP at 420 eV (PAW, Γ point, dipole correction) then relaxed it for up to 12 steps, towards 0.12 eV/Å. Atoms tagged 0 stayed where the potentials put them, and those tagged 2 moved as one body. A threshold shift is the vacuum step of a blank, which is the same stack with a layer of HfO₂, less this stack's. The learned potential is poor for open 4f shells, so it melted Y in place of Dy, and only the DFT relaxation tells the two apart. There Dy is trivalent, with its 4f electrons held in the core, so their levels are left out of the gap. The learned potential is poor for open 4f shells, so it melted Y in place of Gd, and only the DFT relaxation tells the two apart. There Gd is trivalent, with its 4f electrons held in the core, so their levels are left out of the gap. Our DFT code has no PAW file of Eu, Gd or Yb with 4f in the core, so VASP calculated these cells. The undoped ones are our DFT code's.", "check_against_measurements": "This method missed its check: for six elements, differences between mean shifts were 0.32 V off, where 0.25 was allowed and predicting no change gives 0.44. That supports a large change's direction, and not its size. The other quantities are unchecked. Measured with Dy alone, in other stacks: about −0.25 V from a 1 nm cap, of which an unknown share reached the interface (Van Elshocht et al., Journal of Vacuum Science and Technology B 27, 209, 2009). Measured with Gd alone, in other stacks: about −0.35 V from a cap of unknown dose, though +0.11 V without the gate's silicon overlayer (Caraveo-Frescas et al., Applied Physics Letters, 2012).", "limits": "There is no silicon channel, gate metal or fixed charge, and the layer was put at the interface by hand. The potentials have no explicit long-range electrostatics. PET-MAD's energies favour large dipoles more than r²SCAN's do, so it probably exaggerates differences between layers. The slab's free faces can set its gap. The melt's height is fixed by an assumed volume for each oxide, which the added thickness mostly repeats.", "note": "This is one small glass. Its step scatters from glass to glass by 0.6 to 1.2 V, depending on the layer, so only the mean of many is a prediction. A state's shares are of its weight inside VASP's PAW spheres, and another division would give other shares.", "caution": "Some of these results are doubtful; see the notes after them.", "zero_of_the_shifts": "The blank only adds HfO₂ to HfO₂, which should shift nothing, yet its vacuum step lies 0.26 ± 0.05 V from that of the stack with no layer, for an unknown cause. So the zero of these shifts is unsure by about that much, and those from the blank were mostly more negative than the measured ones.", "threshold_shift_of_all_cells_V": {"mean": -0.451, "standard_error": 0.075, "cells": 128, "mean_from_the_stack_with_no_layer": -0.186}, "r2SCAN": {"vacuum_step_hafnia_less_silica_eV": -0.602, "slab_gap_eV": 4.41, "highest_filled_state_shares": {"O": 0.95, "Si": 0.0, "Hf": 0.05, "Dy": 0.0, "Gd": 0.0}, "lowest_empty_state_shares": {"O": 0.27, "Si": 0.05, "Hf": 0.4, "Dy": 0.25, "Gd": 0.03}, "threshold_shift_V": -1.397, "largest_force_left_eV_per_angstrom": 0.616, "dopants": {"Dy": {"effective_coordination_number": 4.91, "oxygen_bond_angstrom": 2.24, "share_of_its_oxygens_on_Si": 0.35, "share_of_its_oxygens_on_Hf": 0.7}, "Gd": {"effective_coordination_number": 5.51, "oxygen_bond_angstrom": 2.296, "share_of_its_oxygens_on_Si": 0.58, "share_of_its_oxygens_on_Hf": 0.5}}, "Si_O_Si_bridges": 41, "oxygens_on_one_Si": 14, "O_O_bonds": 0}, "HSE06_on_that_structure": {"slab_gap_eV": 5.394}, "structure_from_the_learned_potentials": {"cell_angstrom": [10.5, 10.5, 29.0], "elements": "O O O O Si O O Si O O O Si O O Si O O Si O O O O O O O O O O Si O Si O Si O O Si O Si O O O O Si O Si O O Si O O Si Si Si O O Si O O O O O Si Si O Si Si O Si Si Si O O O O O O O O O O O Hf Hf O Hf Hf O O O O O O O O O O O O O Hf O Hf O Hf O O O Hf O O O O Hf O O O O O Hf O Hf O Hf Hf Hf Hf Hf Hf Hf Hf O O O Hf Hf O O Hf O O O Hf O Hf O Dy O O O Dy O Dy O O Dy Dy O O Gd O Dy Gd O O", "tags": "10111101010011110011001101001001100010001001010101010111000000010100100111211111222121211122212122222212121112221111221211211111212212222222111211111111111111111111", "positions_angstrom": [[0.941, 2.007, 9.795], [8.316, 8.392, 5.382], [8.073, 3.683, 14.594], [1.173, 10.223, 12.339], [4.071, 3.232, 13.891], [9.238, 10.182, 13.379], [6.318, 6.711, 5.204], [7.233, 3.694, 13.217], [1.421, 1.264, 5.458], [6.54, 0.767, 10.203], [6.534, 1.057, 5.883], [5.37, 5.598, 5.895], [4.645, 9.516, 10.279], [4.049, 4.928, 9.456], [9.211, 7.648, 10.673], [0.095, 2.627, 12.159], [9.181, 1.003, 5.524], [1.27, 0.757, 8.755], [4.106, 1.597, 9.903], [8.987, 1.075, 10.866], [0.269, 9.429, 5.658], [5.67, 9.144, 5.69], [8.613, 7.697, 12.206], [3.502, 7.45, 9.177], [2.613, 5.385, 7.499], [7.398, 5.028, 12.383], [7.86, 4.992, 8.06], [8.038, 2.604, 7.24], [6.734, 9.831, 14.236], [3.978, 0.631, 5.659], [2.709, 4.539, 6.114], [9.188, 6.212, 9.97], [4.038, 8.064, 10.607], [3.137, 3.019, 6.412], [5.168, 0.045, 7.956], [8.206, 8.943, 8.283], [1.467, 9.954, 9.652], [0.126, 0.5, 6.041], [1.202, 4.577, 5.522], [2.591, 0.856, 7.828], [3.57, 4.351, 14.975], [9.595, 8.329, 7.704], [6.825, 8.054, 5.965], [5.016, 7.218, 11.52], [2.78, 1.459, 6.327], [5.69, 3.645, 13.825], [8.992, 4.563, 5.72], [9.158, 8.574, 13.532], [10.44, 6.802, 5.73], [4.642, 4.723, 17.683], [10.389, 5.257, 6.203], [1.367, 9.238, 11.092], [3.793, 6.082, 8.339], [0.214, 8.134, 10.882], [9.424, 3.626, 9.853], [7.426, 0.97, 11.525], [3.939, 5.173, 5.227], [8.042, 10.459, 7.717], [7.034, 8.044, 7.594], [0.086, 0.824, 7.654], [4.993, 6.322, 7.296], [9.786, 8.22, 6.089], [7.77, 4.099, 6.71], [8.276, 8.728, 9.876], [9.235, 4.966, 8.929], [5.075, 0.386, 9.556], [6.305, 4.276, 6.052], [5.329, 0.082, 6.333], [10.02, 2.359, 10.677], [7.97, 1.132, 6.605], [10.423, 5.112, 7.837], [2.684, 8.38, 11.547], [7.289, 4.957, 19.466], [9.808, 3.69, 20.195], [5.776, 7.137, 23.742], [10.029, 6.949, 19.953], [4.581, 3.64, 20.069], [1.797, 3.475, 19.852], [1.91, 1.162, 18.74], [7.512, 2.706, 17.069], [8.538, 1.885, 21.98], [1.818, 8.882, 23.368], [4.405, 0.133, 22.269], [9.912, 1.813, 15.389], [9.652, 3.635, 22.269], [5.406, 5.493, 19.509], [5.817, 5.38, 21.786], [9.944, 5.088, 17.987], [7.691, 8.462, 14.314], [4.818, 9.268, 17.742], [8.218, 7.131, 23.794], [2.966, 0.133, 23.793], [3.29, 5.384, 21.981], [1.701, 8.738, 18.995], [0.525, 7.135, 23.74], [7.983, 5.406, 16.556], [5.776, 3.633, 23.744], [0.568, 8.881, 21.783], [2.966, 3.633, 23.796], [1.818, 5.383, 23.368], [8.217, 0.132, 23.793], [7.07, 8.882, 23.37], [4.621, 0.085, 20.094], [1.819, 1.881, 23.369], [4.678, 7.212, 20.17], [0.567, 5.384, 21.782], [4.532, 1.838, 17.932], [10.238, 8.976, 19.21], [2.733, 10.302, 16.709], [3.289, 1.884, 21.98], [8.54, 8.882, 21.979], [8.538, 5.384, 21.978], [8.259, 6.249, 18.352], [10.142, 10.17, 17.413], [3.376, 3.354, 12.472], [7.236, 0.352, 18.589], [8.217, 3.634, 23.796], [5.816, 1.875, 21.786], [2.102, 5.166, 16.057], [0.566, 1.874, 21.784], [1.087, 1.124, 16.661], [2.13, 5.296, 18.11], [7.069, 1.881, 23.37], [3.141, 10.018, 18.718], [0.041, 1.123, 13.524], [0.636, 5.197, 19.587], [0.312, 2.016, 19.716], [9.328, 3.861, 16.302], [4.404, 3.634, 22.273], [3.192, 3.339, 18.397], [2.966, 7.132, 23.794], [5.817, 8.881, 21.786], [9.868, 0.208, 20.141], [9.655, 0.134, 22.267], [7.069, 5.383, 23.371], [3.289, 8.883, 21.979], [0.526, 3.635, 23.738], [4.404, 7.135, 22.27], [5.776, 0.134, 23.742], [0.525, 0.133, 23.74], [8.357, 8.287, 18.657], [8.383, 0.907, 17.077], [6.207, 6.891, 18.079], [9.655, 7.134, 22.267], [9.997, 2.234, 17.814], [4.773, 0.567, 16.151], [2.053, 2.949, 16.745], [0.016, 8.024, 14.137], [0.351, 4.759, 15.383], [6.224, 8.839, 19.416], [6.817, 10.418, 12.689], [1.967, 8.82, 14.294], [4.12, 1.792, 14.599], [5.782, 6.265, 14.974], [3.107, 3.318, 10.406], [6.011, 1.895, 19.536], [5.25, 9.257, 14.676], [7.122, 0.32, 15.484], [6.134, 4.364, 15.998], [2.708, 7.12, 15.606], [4.815, 7.502, 16.359], [6.457, 6.788, 13.0], [1.403, 0.382, 14.753], [7.396, 2.385, 12.286]]}, "structure_after_r2SCAN": {"cell_angstrom": [10.5, 10.5, 29.0], "elements": "O O O O Si O O Si O O O Si O O Si O O Si O O O O O O O O O O Si O Si O Si O O Si O Si O O O O Si O Si O O Si O O Si Si Si O O Si O O O O O Si Si O Si Si O Si Si Si O O O O O O O O O O O Hf Hf O Hf Hf O O O O O O O O O O O O O Hf O Hf O Hf O O O Hf O O O O Hf O O O O O Hf O Hf O Hf Hf Hf Hf Hf Hf Hf Hf O O O Hf Hf O O Hf O O O Hf O Hf O Dy O O O Dy O Dy O O Dy Dy O O Gd O Dy Gd O O", "tags": "10111101010011110011001101001001100010001001010101010111000000010100100111211111222121211122212122222212121112221111221211211111212212222222111211111111111111111111", "positions_angstrom": [[0.944, 2.011, 9.764], [8.316, 8.392, 5.382], [7.961, 3.782, 14.354], [1.123, 10.257, 12.209], [4.154, 3.505, 13.602], [9.256, 10.276, 13.318], [6.318, 6.711, 5.204], [7.275, 3.852, 12.89], [1.421, 1.264, 5.458], [6.583, 0.769, 10.083], [6.534, 1.057, 5.883], [5.37, 5.598, 5.895], [4.602, 9.572, 10.269], [4.119, 4.946, 9.44], [9.262, 7.64, 10.653], [0.09, 2.765, 12.066], [9.181, 1.003, 5.524], [1.27, 0.757, 8.755], [4.145, 1.663, 9.846], [9.023, 1.091, 10.836], [0.269, 9.429, 5.658], [5.67, 9.144, 5.69], [8.736, 7.748, 12.198], [3.481, 7.462, 9.153], [2.613, 5.385, 7.499], [7.676, 5.123, 12.037], [7.86, 4.992, 8.06], [8.038, 2.604, 7.24], [6.776, 9.902, 14.102], [3.978, 0.631, 5.659], [2.709, 4.539, 6.114], [9.204, 6.204, 9.96], [4.042, 8.095, 10.568], [3.137, 3.019, 6.412], [5.168, 0.045, 7.956], [8.206, 8.943, 8.283], [1.492, 9.937, 9.6], [0.126, 0.5, 6.041], [1.202, 4.577, 5.522], [2.591, 0.856, 7.828], [3.576, 4.618, 14.648], [9.595, 8.329, 7.704], [6.825, 8.054, 5.965], [5.049, 7.207, 11.398], [2.78, 1.459, 6.327], [5.663, 4.211, 13.272], [8.992, 4.563, 5.72], [9.22, 8.672, 13.511], [10.44, 6.802, 5.73], [4.669, 5.365, 17.356], [10.389, 5.257, 6.203], [1.381, 9.211, 11.029], [3.793, 6.082, 8.339], [0.296, 8.059, 10.771], [9.398, 3.599, 9.774], [7.434, 0.99, 11.42], [3.939, 5.173, 5.227], [8.042, 10.459, 7.717], [7.034, 8.044, 7.594], [0.086, 0.824, 7.654], [4.993, 6.322, 7.296], [9.786, 8.22, 6.089], [7.77, 4.099, 6.71], [8.31, 8.726, 9.875], [9.235, 4.966, 8.929], [5.081, 0.416, 9.534], [6.305, 4.276, 6.052], [5.329, 0.082, 6.333], [10.02, 2.389, 10.616], [7.97, 1.132, 6.605], [10.423, 5.112, 7.837], [2.712, 8.408, 11.549], [7.402, 5.271, 19.061], [9.925, 4.079, 19.782], [5.861, 7.557, 23.312], [10.059, 7.294, 19.572], [4.67, 4.07, 19.661], [1.898, 3.874, 19.43], [2.01, 1.409, 18.448], [7.646, 2.932, 16.855], [8.624, 2.305, 21.55], [1.904, 9.302, 22.938], [4.49, 0.554, 21.839], [9.906, 1.974, 15.133], [9.737, 4.055, 21.839], [5.554, 5.916, 19.194], [5.902, 5.8, 21.356], [10.021, 5.439, 17.558], [7.728, 8.539, 14.247], [4.824, 9.483, 17.474], [8.303, 7.551, 23.364], [3.051, 0.553, 23.363], [3.374, 5.804, 21.551], [1.73, 8.927, 18.6], [0.61, 7.555, 23.31], [7.95, 5.593, 16.24], [5.861, 4.053, 23.314], [0.653, 9.301, 21.353], [3.051, 4.053, 23.366], [1.903, 5.803, 22.938], [8.302, 0.552, 23.363], [7.156, 9.302, 22.94], [4.67, 0.532, 19.662], [1.904, 2.301, 22.939], [4.702, 7.621, 19.765], [0.652, 5.804, 21.352], [4.811, 2.541, 17.394], [10.31, 9.33, 18.872], [2.851, 10.631, 16.462], [3.374, 2.304, 21.55], [8.626, 9.302, 21.549], [8.623, 5.804, 21.548], [8.342, 6.594, 17.936], [10.282, 10.492, 17.087], [3.265, 3.348, 12.3], [7.238, 0.655, 18.212], [8.302, 4.055, 23.366], [5.902, 2.295, 21.356], [2.031, 5.403, 15.63], [0.651, 2.294, 21.354], [1.213, 1.441, 16.384], [2.143, 5.645, 17.655], [7.154, 2.301, 22.94], [3.173, 10.217, 18.448], [0.052, 1.234, 13.358], [0.696, 5.574, 19.173], [0.451, 2.39, 19.326], [9.32, 4.114, 16.007], [4.488, 4.054, 21.843], [3.325, 3.854, 18.012], [3.051, 7.553, 23.364], [5.902, 9.301, 21.356], [9.938, 0.612, 19.734], [9.74, 0.554, 21.837], [7.154, 5.803, 22.941], [3.374, 9.303, 21.549], [0.611, 4.055, 23.308], [4.489, 7.555, 21.84], [5.861, 0.554, 23.312], [0.61, 0.553, 23.31], [8.511, 8.666, 18.192], [8.519, 1.137, 16.758], [6.386, 7.304, 17.852], [9.74, 7.554, 21.837], [10.12, 2.555, 17.471], [4.947, 0.799, 15.98], [2.141, 3.27, 16.436], [0.106, 8.201, 14.129], [0.31, 4.903, 14.955], [6.359, 9.251, 19.05], [6.852, 10.419, 12.536], [2.063, 9.067, 14.113], [4.602, 2.18, 14.429], [5.857, 6.429, 14.851], [3.052, 3.346, 10.257], [6.181, 2.349, 19.09], [5.268, 9.44, 14.534], [7.218, 0.466, 15.274], [6.082, 4.381, 15.741], [2.732, 7.319, 15.273], [4.797, 7.567, 16.216], [6.538, 6.776, 12.844], [1.564, 0.718, 14.49], [7.315, 2.431, 12.122]]}, "notes_on_the_results": {"known_limit": "Where our DFT code holds a lanthanide's 4f shell in the core, it uses pslibrary's PAW files with an added f projector. That projector was set by agreement with VASP, so a repeat in VASP isn't wholly independent. "}, "run_times": ["melt and quench of 2 cells with the learned potential PET-MAD, 64 runs (164 atoms): 3,601 to 6,739 s each on 4 vCPUs (AMD EPYC).", "r²SCAN relaxation in VASP, 128 runs (164 atoms): 1,107 to 6,938 s each on 16 vCPUs (AMD EPYC, Intel Xeon).", "HSE06 single point in VASP, 4 runs (164 atoms): 1,391 to 2,169 s each on 16 vCPUs (AMD EPYC, Intel Xeon)."]}